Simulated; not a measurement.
{"material": "Pa-3 PdSb₂(100) on Fm-3m LaSe(100)", "family": "joints between two conductors", "design": {"substrate": "LaSe", "film": "PdSb2", "fit": 1}, "method": "One abrupt interface between two stoichiometric slabs in vacuum, at 0 K, with the film strained to the substrate. Indices are on the axes of each space group's standard setting. Each crystal was relaxed beforehand in r²SCAN+rVV10 in VASP. The learned potential PET-MAD ranked its faces and endings, and with D3 chose the arrangement, and but for magnetic metals and some other magnets set the film's thinning and inner displacements and each slab's far face, which DFT holds as they are. r²SCAN+rVV10 in our DFT code (PAW, 480 eV, dipole correction) relaxed up to 6 Å on each side of the interface, and the same atoms of each slab alone, for up to three pairs of endings. The values are those of the pair with the highest work of separation less the cost of its two cuts, which is the potential's less what the bare slabs gain in DFT.", "check_against_measurements": {"summary": "The works were compared with published values for 30 pairs. The 6 pairs of solid elements, whose values rest on estimated surface energies, were 0.27 J/m² off (root mean square), but the 24 of a metal on a carbide, nitride or boride, mostly measured as liquid drops and then raised by 28% (the median by which the solid metals' calculated surface energies exceed their liquids' measured surface tensions), were 1.3 J/m² too high on average, and their differences hardly beat predicting none (1.15 against 1.26 J/m²). The work functions of 41 faces, nearly all of elements, were 0.31 eV off, and 0.11 eV too low on average. Works between other compounds, and the distance, are unchecked. About a fifth of the library was added after this comparison: most of its magnets, ordered alloys and semimetals, every crystal of over 24 atoms, and those with Pr, Nd or a noble gas.", "properties": {"work of separation": {"bar": "missed, with an error in a change of 1.18 J/m², against a bar of 0.45 and 1.44 for predicting no change", "least_change_taken_as_resolved": "1.45 J/m²"}, "contact potential": {"bar": "missed, with an error in a change of 0.41 eV, against a bar of 0.30 and 0.82 for predicting no change", "least_change_taken_as_resolved": "0.45 eV"}}}, "warnings": ["Nothing tests how far the two crystals would react in time, or whether this interface could be grown. Other faces, endings or oxygen contents can give very different values."], "caution": "Some of these results are doubtful; see the notes after them.", "substrate": {"formula": "LaSe", "space_group": "Fm-3m", "lattice_lengths_A": [6.083, 6.083, 6.083], "face": "(100)", "cells_in_the_ending": 1, "outer_planes_before_relaxing": "LaSe, LaSe at 3.0 Å", "on_the_relaxed_bare_face": "each element's outermost atom lies at a depth of 0.0 Å for Se and 0.3 Å for La", "bare_work_function_eV": 2.33}, "film": {"formula": "PdSb2", "space_group": "Pa-3", "lattice_lengths_A": [6.495, 6.495, 6.495], "face": "(100)", "cells_in_the_ending": 1, "outer_planes_before_relaxing": "Sb₂, Pd₂ at 0.8 Å, Sb₂ at 1.6 Å", "on_the_relaxed_bare_face": "each element's outermost atom lies at a depth of 0.0 Å for Sb and 0.8 Å for Pd", "note": "The lattice lengths are the unstrained crystal's, and the bare levels the strained film's.", "bare_work_function_eV": 4.64}, "fit": "2 cells of PdSb₂(100) on 5 of LaSe(100), with [01-1] along [01-3], in 92.5 Å² and 88 atoms; the film is strained by +4.7% and +4.7% in the plane and −4.3% along its normal", "values": {"work_of_separation_J_per_m2": 1.49, "shortest_distance_across_A": 2.8, "contact_potential_eV": 2.31}, "standard_errors": {}, "definitions": {"work_of_separation_J_per_m2": "The energy to part the interface into two relaxed slabs, with the film still strained.", "shortest_distance_across_A": "The shortest distance between an atom of the substrate and one of the film.", "contact_potential_eV": "The film's work function less the substrate's, on the bare faces that join."}, "search": ["the learned potential PET-MAD, with D3's dispersion, relaxed 32 placings, and has a work of separation of 1.51 J/m² for this one", "LaSe ends, before relaxing and in one cell of its face, in LaSe, LaSe at 3.0 Å", "PdSb₂ ends, before relaxing and in one cell of its face, in Sb₂, Pd₂ at 0.8 Å, Sb₂ at 1.6 Å"], "other_endings": [], "bonding": "shortest distance across 2.80 Å (Pd–Se, the film's atom first); contacts within 1.17 times their covalent radii and 0.7 Å of both atoms' shortest: Pd–Se 1.1 per nm² at 2.80 Å, Pd–La 6.5 per nm² at 2.87–3.46 Å, Sb–La 13.0 per nm² at 3.13–3.63 Å", "structure": {"cell_A": [[4.302, 8.603, 0.0], [-8.603, 4.302, 0.0], [0.0, 0.0, 35.84]], "symbols": "La Se La Se La Se La Se La Se La Se La Se La Se La Se La Se La Se La Se La Se La Se La Se La Se La Se La Se La Se La Se Sb Sb Pd Pd Sb Sb Sb Sb Pd Pd Sb Sb Sb Sb Pd Pd Sb Sb Sb Sb Pd Pd Sb Sb Sb Sb Pd Pd Sb Sb Sb Sb Pd Pd Sb Sb Sb Sb Pd Pd Sb Sb Sb Sb Pd Pd Sb Sb", "substrate_atoms": 40, "positions_from_the_learned_potential_A": [[-2.15, 6.46, 7.13], [-4.3, 4.31, 6.83], [-4.3, 4.3, 9.98], [-2.15, 6.46, 10.03], [-2.16, 6.46, 13.01], [-4.3, 4.3, 13.16], [-4.31, 4.27, 16.58], [-2.18, 6.54, 15.96], [-2.15, 10.76, 7.13], [-4.3, 8.61, 6.83], [-4.3, 8.61, 9.98], [-2.15, 10.76, 10.03], [-2.15, 10.75, 13.02], [-4.31, 8.61, 13.15], [-4.33, 8.63, 16.58], [-2.15, 10.71, 15.94], [-6.45, 6.46, 7.13], [-0.0, 0.01, 6.83], [-0.0, 0.0, 9.98], [-6.45, 6.46, 10.03], [-6.45, 6.45, 13.01], [-8.59, 4.3, 13.16], [-0.01, 0.07, 16.67], [-6.44, 6.42, 15.97], [2.15, 6.46, 7.13], [-0.0, 4.31, 6.83], [-0.0, 4.3, 9.98], [2.15, 6.46, 10.03], [2.16, 6.47, 13.0], [-0.0, 4.31, 13.13], [-0.03, 4.32, 16.32], [2.17, 6.5, 15.93], [-2.15, 2.16, 7.13], [-0.0, 8.61, 6.83], [-0.0, 8.61, 9.98], [-2.15, 2.15, 10.03], [-2.16, 2.14, 13.0], [-0.0, 8.6, 13.13], [0.05, 8.53, 16.8], [-2.17, 2.09, 15.94], [-0.63, 1.42, 29.01], [0.89, 7.63, 29.0], [-3.0, 5.29, 28.22], [-0.84, 9.56, 28.23], [-3.08, 2.64, 27.96], [-0.35, 5.19, 27.96], [0.06, 1.67, 26.14], [1.58, 7.86, 26.13], [-6.85, 3.94, 25.43], [-2.58, 1.89, 25.43], [-0.96, 10.49, 24.77], [-2.54, 4.49, 24.76], [-1.45, 1.24, 23.05], [0.11, 7.26, 23.03], [-3.68, 5.09, 22.35], [-1.5, 9.3, 22.37], [-3.77, 2.44, 21.81], [-1.03, 4.9, 21.77], [0.51, 1.88, 19.76], [2.06, 7.9, 19.76], [-6.47, 4.13, 19.38], [-2.12, 1.91, 19.42], [-0.43, 10.8, 19.04], [-1.93, 4.5, 18.93], [-2.78, 7.87, 29.01], [-5.56, 5.48, 29.0], [3.45, 7.45, 28.22], [1.32, 3.11, 28.23], [-5.23, 9.09, 27.96], [-2.5, 11.64, 27.96], [-2.09, 8.12, 26.14], [-4.87, 5.71, 26.13], [-0.4, 6.09, 25.43], [-4.74, 8.34, 25.43], [1.2, 4.04, 24.77], [-4.69, 10.94, 24.76], [-3.61, 7.7, 23.03], [-6.32, 5.13, 23.03], [2.74, 7.26, 22.39], [0.62, 2.84, 22.38], [-5.99, 8.91, 21.87], [-3.18, 11.37, 21.85], [-1.66, 8.28, 19.77], [-4.4, 5.76, 19.74], [0.0, 6.26, 19.35], [-4.29, 8.37, 19.6], [1.78, 4.32, 18.93], [-4.09, 10.93, 19.01]], "relaxed_positions_A": [[-2.15, 6.46, 7.13], [-4.3, 4.31, 6.83], [-4.3, 4.3, 9.98], [-2.15, 6.46, 10.03], [-2.14, 6.46, 13.03], [-4.28, 4.3, 13.17], [-4.26, 4.28, 16.63], [-2.15, 6.5, 15.98], [-2.15, 10.76, 7.13], [-4.3, 8.61, 6.83], [-4.3, 8.61, 9.98], [-2.15, 10.76, 10.03], [-2.12, 10.75, 13.03], [-4.29, 8.6, 13.15], [-4.28, 8.63, 16.53], [-2.06, 10.69, 15.95], [-6.45, 6.46, 7.13], [-0.0, 0.01, 6.83], [-0.0, 0.0, 9.98], [-6.45, 6.46, 10.03], [-6.43, 6.45, 13.02], [-8.57, 4.3, 13.17], [0.05, 0.06, 16.61], [-6.39, 6.44, 15.98], [2.15, 6.46, 7.13], [-0.0, 4.31, 6.83], [-0.0, 4.3, 9.98], [2.15, 6.46, 10.03], [2.17, 6.46, 13.01], [0.01, 4.3, 13.16], [0.0, 4.29, 16.42], [2.21, 6.5, 15.95], [-2.15, 2.16, 7.13], [-0.0, 8.61, 6.83], [-0.0, 8.61, 9.98], [-2.15, 2.15, 10.03], [-2.14, 2.14, 13.0], [0.02, 8.59, 13.14], [0.08, 8.53, 16.8], [-2.14, 2.1, 15.93], [-0.74, 1.4, 29.0], [0.77, 7.61, 28.99], [-3.11, 5.27, 28.22], [-0.95, 9.54, 28.22], [-3.19, 2.61, 27.96], [-0.46, 5.16, 27.95], [-0.05, 1.64, 26.13], [1.47, 7.83, 26.12], [-6.97, 3.92, 25.42], [-2.7, 1.86, 25.42], [-1.07, 10.47, 24.76], [-2.65, 4.47, 24.76], [-1.61, 1.23, 23.02], [-0.03, 7.19, 23.01], [-3.87, 5.09, 22.37], [-1.66, 9.23, 22.38], [-4.01, 2.43, 21.92], [-1.23, 4.78, 21.86], [0.53, 1.9, 19.7], [2.13, 8.02, 19.7], [-6.37, 4.21, 19.18], [-1.92, 1.9, 18.72], [-0.27, 10.84, 19.14], [-1.85, 4.59, 19.03], [-2.89, 7.85, 29.0], [-5.68, 5.46, 28.99], [3.34, 7.42, 28.22], [1.2, 3.08, 28.22], [-5.34, 9.07, 27.96], [-2.61, 11.62, 27.95], [-2.2, 8.1, 26.13], [-4.98, 5.68, 26.12], [-0.52, 6.07, 25.42], [-4.85, 8.32, 25.42], [1.08, 4.01, 24.76], [-4.8, 10.92, 24.76], [-3.79, 7.69, 23.01], [-6.48, 5.07, 23.02], [2.59, 7.25, 22.37], [0.48, 2.78, 22.36], [-6.19, 8.9, 21.87], [-3.37, 11.27, 21.88], [-1.59, 8.31, 19.77], [-4.37, 5.83, 19.74], [0.11, 6.38, 19.17], [-4.17, 8.41, 19.39], [1.85, 4.38, 19.0], [-3.98, 11.01, 19.05]], "largest_force_eV_per_A": 0.064}, "notes_on_the_results": {"warnings": ["In the joined cell, through much of the slab of PdSb₂, some distances between neighbours have changed by about 0.3 Å beyond any strain, so it may no longer have the structure that is named."]}, "run_times": ["structure search with the learned potential PET-MAD and D3 (88 atoms): 170 s on 16 vCPUs (AMD EPYC).", "r²SCAN+rVV10 relaxation of a slab in our DFT code, 3 runs (40 to 88 atoms): 77 to 632 s each on 16 vCPUs (Intel Xeon).", "r²SCAN+rVV10 single point of a slab in our DFT code, 3 runs (40 to 88 atoms): 68 to 507 s each on 16 vCPUs (Intel Xeon)."]}